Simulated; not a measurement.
{"formula": "C10H10CdI2N10", "space_group": "P-1", "property": "relaxed structure and formation energy", "method": {"name": "r²SCAN+rVV10", "program": "dft", "known_error": "On molecular and organic crystals with hydrogen in our tests, none with a Hubbard U, it put 14 formation energies 0.1 eV per atom below their measured enthalpies, and made volumes 5% too small, on average. Its competing phases and elements may have used any of our builds. Put on one zero, their energies agreed within 0.13 meV per atom in nine of ten, but about one magnetic run in fifty ended in another state."}, "notes": ["The values with spin–orbit coupling rest on a further run, with no atom moved. All the others leave it out.", "The hull is built from a list of measured and predicted phases of these elements, in the same method. Most of those were relaxed by a learned potential and then loosely by DFT, which in a few left the potential's cell as it was.", "The formation energy leaves out zero-point energy, which matters with so much hydrogen, and in our tests those of compounds rich in N–H bonds lay 0.06 to 0.19 eV per atom below their measured enthalpies.", "The cohesive energy is relative to free atoms, and not to free molecules.", "An organic compound can lie far above the hull and still keep, since its bonds change only over high barriers.", "The groups are judged by their atoms' distances, and leave out bonds to metals.", "A label such as C1 counts that element's sites, in the structure's order.", "The formation energy is relative to hcp Cd, graphite, N₂ molecules, H₂ molecules and solid I₂.", "Our list of phases has no other structure of this formula, so none was compared.", "In a crystal of molecules, the gap in r²SCAN+rVV10 was typically 35 to 45% narrower than by G₀W₀ in our tests."], "caution": "Some of these results are doubtful; see the notes after them.", "structure": {"cell": {"a": 8.685, "b": 9.75, "c": 10.869, "alpha": 82.51, "beta": 80.67, "gamma": 72.86}, "sites": [["Cd", "2i", 0.1932, 0.3751, 0.2528], ["C", "2i", 0.0712, 0.2141, 0.5115], ["C", "2i", 0.1014, 0.9205, 0.1394], ["C", "2i", 0.1855, 0.8549, 0.0332], ["C", "2i", 0.2031, 0.1099, 0.0902], ["C", "2i", 0.2844, 0.9234, 0.9483], ["C", "2i", 0.2817, 0.0679, 0.4229], ["C", "2i", 0.2614, 0.8551, 0.5571], ["C", "2i", 0.348, 0.2418, 0.9905], ["C", "2i", 0.4003, 0.783, 0.4814], ["C", "2i", 0.4695, 0.8595, 0.3826], ["N", "2i", 0.1061, 0.0481, 0.1703], ["N", "2i", 0.0737, 0.0923, 0.5807], ["N", "2i", 0.1928, 0.2067, 0.4153], ["N", "2i", 0.1781, 0.7996, 0.6537], ["N", "2i", 0.2416, 0.2329, 0.095], ["N", "2i", 0.2084, -0.0007, 0.5239], ["N", "2i", 0.2884, 0.052, 0.9821], ["N", "2i", 0.3716, 0.8775, 0.8425], ["N", "2i", 0.3819, 0.1353, 0.9185], ["N", "2i", 0.4141, 0.0016, 0.3509], ["H", "2i", 0.0225, 0.6874, 0.4692], ["H", "2i", 0.0245, 0.8674, 0.205], ["H", "2i", 0.0761, 0.8618, 0.7031], ["H", "2i", 0.1763, 0.751, 0.0158], ["H", "2i", 0.2103, 0.6916, 0.676], ["H", "2i", 0.3791, 0.7775, 0.8211], ["H", "2i", 0.4029, 0.3296, 0.967], ["H", "2i", 0.4474, 0.9309, 0.7875], ["H", "2i", 0.4236, 0.1969, 0.6766], ["H", "2i", 0.452, 0.6684, 0.5004], ["I", "2i", 0.1144, 0.4421, 0.7388], ["I", "2i", 0.4423, 0.4981, 0.2326]], "relaxed_in": "r²SCAN+rVV10", "before_relaxation": {"source": "a measured one from the Crystallography Open Database", "space_group": "P-1", "cell": {"a": 8.548, "b": 9.685, "c": 11.565, "alpha": 82.99, "beta": 79.28, "gamma": 74.53}, "sites": [["Cd", "2i", 0.1834, 0.3747, 0.2481], ["C", "2i", 0.0768, 0.2119, 0.4996], ["C", "2i", 0.0828, 0.9205, 0.153], ["C", "2i", 0.1665, 0.8544, 0.0537], ["C", "2i", 0.1853, 0.1099, 0.0993], ["C", "2i", 0.2685, 0.9181, 0.9689], ["C", "2i", 0.2861, 0.0705, 0.4064], ["C", "2i", 0.2876, 0.8626, 0.5423], ["C", "2i", 0.3275, 0.2459, 0.9951], ["C", "2i", 0.4227, 0.7949, 0.4647], ["C", "2i", 0.4791, 0.8704, 0.3649], ["N", "2i", 0.0867, 0.0497, 0.1808], ["N", "2i", 0.0888, 0.0919, 0.5693], ["N", "2i", 0.1906, 0.206, 0.4002], ["N", "2i", 0.2128, 0.8087, 0.6416], ["N", "2i", 0.2223, 0.2366, 0.0971], ["N", "2i", 0.225, 0.0025, 0.5085], ["N", "2i", 0.2705, 0.0468, 0.9972], ["N", "2i", 0.3594, 0.8729, 0.8677], ["N", "2i", 0.3663, 0.1365, 0.9281], ["N", "2i", 0.4171, 0.0074, 0.3315], ["H", "2i", 0.0062, 0.703, 0.4822], ["H", "2i", 0.0151, 0.8703, 0.207], ["H", "2i", 0.1262, 0.8633, 0.6825], ["H", "2i", 0.1554, 0.762, 0.0428], ["H", "2i", 0.2499, 0.7183, 0.6666], ["H", "2i", 0.3615, 0.7884, 0.8459], ["H", "2i", 0.3715, 0.3273, 0.9725], ["H", "2i", 0.4174, 0.9275, 0.8226], ["H", "2i", 0.4278, 0.1801, 0.6857], ["H", "2i", 0.475, 0.6964, 0.4804], ["I", "2i", 0.1212, 0.4477, 0.7229], ["I", "2i", 0.4411, 0.4946, 0.2261]]}}, "values": {"formation_energy_eV_per_atom": -0.079, "energy_above_hull_meV_per_atom": 173, "cohesive_energy_eV_per_atom": 4.7, "band_gap_eV": 3.47, "gap_is_direct": false, "least_direct_gap_eV": 3.57, "density_g_per_cm3": 2.44, "volume_Å3_per_atom": 13.1, "magnetic_order": "none", "formation_energy_with_spin_orbit_eV_per_atom": -0.078, "band_gap_with_spin_orbit_eV": 3.38, "least_direct_gap_with_spin_orbit_eV": 3.48, "covalent_groups_of_non_metals_per_formula_unit": {"C5H5N5": 2}, "dimensions_of_bonding": 0, "is_polar": false, "nearest_neighbours_Å": {"N–H": 1.01, "C–H": 1.08, "C–N": 1.32, "N–N": 1.36, "Cd–N": 2.25, "Cd–I": 2.73}, "neighbours": {"Cd": "2 N at 2.25 Å (99° apart) and 2 I at 2.73 Å [CdN₂I₂ tetrahedron, angles 99 to 117°]", "C1 and C8": "1 H at 1.08 Å and 2 N at 1.32 to 1.35 Å (N–C–N 116°)", "C2 and C10": "1 H at 1.08 Å, 1 N at 1.34 Å and 1 C at 1.38 to 1.39 Å (N–C–C 125°)", "C3 and C9": "1 H at 1.08 Å and 2 C at 1.38 to 1.40 Å (C–C–C 120°)", "C4 and C6": "3 N at 1.32 to 1.38 Å", "C5 and C7": "2 N at 1.32 to 1.36 Å and 1 C at 1.40 Å", "N1 and N10": "2 C at 1.32 to 1.34 Å (114° apart)", "N2 and N9": "1 C at 1.32 Å and 1 N at 1.36 Å (C–N–N 102°)", "N3 and N5": "2 C at 1.35 Å (104 to 105° apart) and 1 Cd at 2.25 Å", "N4 and N8": "2 H at 1.01 to 1.03 Å (117 to 118° apart) and 1 C at 1.32 Å", "N6 and N7": "1 N at 1.36 Å and 2 C at 1.36 to 1.38 Å", "H1, H2, H4, H7, H9 and H10": "1 C at 1.08 Å", "H3 and H8": "1 N at 1.03 Å, facing 1 N at 1.94 to 1.99 Å (N–H···N 164 to 168°)", "H5 and H6": "1 N at 1.01 Å, facing 1 I at 2.76 to 2.77 Å (N–H···I 148 to 151°)", "I1 and I2": "1 Cd at 2.73 Å"}, "lowest_mixture_of_other_formulas": [{"formula": "Cd(NH3)2I2", "space_group": "C2/m", "share_of_atoms": 0.333, "formation_energy_eV_per_atom": -0.53, "structure_is_by_analogy": true}, {"formula": "C3H6N6", "space_group": "P2_1/c", "share_of_atoms": 0.303, "formation_energy_eV_per_atom": -0.23}, {"formula": "C", "share_of_atoms": 0.242}, {"formula": "N2", "space_group": "P4_2/mnm", "share_of_atoms": 0.121, "formation_energy_eV_per_atom": -0.047, "structure_is_from": "the Materials Project"}], "energy_above_that_mixture_meV_per_atom": 173}, "measured": ["Measured at 100 K: a = 8.548 Å, b = 9.685 Å, c = 11.565 Å, α = 82.99°, β = 79.28° and γ = 74.53° (Personal communication to COD, 2022; COD 3500122). The relaxed volume is 4.4% smaller. In the measured cell, the relaxed fractional coordinates put the farthest atom 0.47 Å from its measured place."], "notes_on_the_results": {"notes": ["DFT reaches this structure both by itself and after a learned potential has taken the relaxation's first steps. No distortion of lower symmetry was looked for, except any that an order of spins or orbitals brings, so the crystal may be unstable against one.", "Its cell's c ends 6% shorter than in the measured structure from which it began. The calculation leaves out thermal and zero-point expansion.", "The strongest bonds, judged by their lengths, form separate CdC₁₀N₁₀H₁₀I₂ groups, and the shortest contact between those is N–H at 1.94 Å. Between atoms other than H it is N–N at 2.94 Å.", "No moments survive from a start with parallel spins.", "The band gap is indirect, from Γ to the zone-boundary point k = (0.5, 0, 0). The least direct gap lies at Γ. Here k is in the reciprocal axes of the conventional cell."]}, "run_times": {"relaxation_and_ground_state": ["The learned potential PET-MAD, first guess at the structure, which DFT may not use (66 atoms): 33 s on 4 vCPUs (Intel Xeon).", "r²SCAN+rVV10 single point, 3 runs (66 atoms): from 17 s (8 k-points) to 29 s (12 k-points, spin-polarised) on 16 vCPUs (Intel Xeon), summing to 69 s.", "r²SCAN+rVV10 relaxation, 6 runs (66 atoms): from 11 s (8 k-points, 2 steps) to 70 s (12 k-points, 13 steps) on 16 vCPUs, summing to 4.1 min.", "r²SCAN+rVV10 single point with band energies, 3 runs (66 atoms, 12 k-points): from 19 s (bands at 15 k-points) to 1.7 min (bands at 95 k-points) on 16 vCPUs (Intel Xeon), summing to 2.5 min.", "r²SCAN+rVV10+SOC single point with band energies (66 atoms, 8 k-points, bands at 12 k-points): 42 s on 16 vCPUs (Intel Xeon).", "Together these used 2.3 vCPU-hours."]}}